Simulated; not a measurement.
{"material": "HfO2 with Sr on 3.12% of the cation sites and compensating vacancies on 1.56% of the O sites, as a (111) film at +3% biaxial strain", "series": ["Fluorite oxides with 1 Sr on cation sites and 1 anion vacancy, in a cell of 32 formula units, as a (111) film at +3% strain: the host changes", "HfO2 with 1 Sr on cation sites and 1 anion vacancy, in a cell of 32 formula units, as a (111) film: the strain changes", "HfO2 with 1 X on cation sites and 1 anion vacancy, in a cell of 32 formula units, as a (111) film at +3% strain: the element X changes"], "method": "Plane-wave PAW DFT in our DFT code, with static nuclei, in a neutral periodic cell of 32 formula units, Hf31SrO63. Structures were searched with the learned potential PET-MAD, which also proposed the steps, and relaxed on r²SCAN+rVV10's forces at the k-point (¼, ¼, ¼). Values in r²SCAN, PBEsol and LDA are each relaxed again in that functional, on its own lattice, and HSE06's are single points on the r²SCAN+rVV10 structures. Energies, gaps and charges are taken on four k-points that include Γ, after a search for lower electronic states, which also tries spin in the main method, and in the others if the gap is narrow. A gap is between the last filled and the first empty level there, a defect's included. The smooth cutoff is centred at 570 eV, or 510 eV in HSE06. The film is a bulk cell with no surfaces, whose plane is held at this strain from the same composition's stress-free polar phase (positive is tensile). It can stretch and shear out of that plane. The polar phase's long axis is a, its polar and spacer layers alternate along b, and its polar axis is c. Space groups are those of the pure oxides. The starting state was tested for a plateau by relaxing its atoms further, towards 0.001 eV/Å, and then its cell if they moved, and any fall of over 0.5 meV per formula unit was kept. The reversed states and any minimum on a route weren't tested so. The cations are in one fixed quasi-random arrangement. Coordinations are Hoppe's effective ones, with their weighted bond lengths. The dopants' and vacancies' sites aren't searched again in the reversed state, so it can differ in energy. Uniform reversal is a climbing elastic band on which the rows of anions along c are held in step, as is the ions' net shift along a and b. The atoms are otherwise free. A barrier is its top over the starting state. That top wasn't tested for a second unstable direction, so a lower way may lie beside it. The polarisation is half the charge that a reversal moves along c, by Berry phases. Those phases, and the images' and the reversed state's energies, are at (¼, ¼, ¼). The steepest slope is the field along c at which the band's own path would run downhill throughout. Nothing is relaxed in a field, so it only estimates the intrinsic coercive field. Real films switch by nuclei and moving walls, at lower fields. The free path holds no atoms, and its barrier depends on the cell's size. It was searched with PET-MAD, on which its way between the saddles rests. The other methods have only the saddle that is highest in the main one.", "known_errors": ["The checks against measurements give mean differences, for r²SCAN+rVV10 unless another method is named. Our marks were set beforehand. A value's is in brackets, and changes between compositions or stresses have to be within 50% of their size, with 80% going the right way.", "The polarisation by the tetragonal route, against spontaneous ones inferred from Y-doped HfO2 films: 12% off on 3 values (mark 20%). This met our marks.", "That polarisation, against √3 times the remanent one of (111) HfO2 films with Ce, Y or Zr: 2.1 times as large on 5 values (mark 20%); the changes are 46% off; 2 of 2 go the right way. This missed our marks. A remanent value counts only the part of a film that is polar and switches.", "The steepest slope of a uniform reversal's energy against its polarisation, on the route where it's least, against the coercive fields along c of (111) HfO2 films with Ce, Y or Zr: 7.7 times as large on 5 values (mark 50%). This missed our marks. Films switch by nuclei and moving walls.", "Barriers have no measured values. Other dopants weren't checked, nor the effects of vacancies or strain.", "VASP's r²SCAN+rVV10 differs by 4% on 22 barriers (of 74 meV per formula unit on average).", "In undoped crystals, on 24 barriers (of 106 meV per formula unit on average), the differences from the RPA are 5% for r²SCAN+rVV10, 7% for r²SCAN, 5% for PBEsol, 9% for LDA and 12% for HSE06.", "The free path is searched twice, the second time harder, and the lower sound one is kept. ", "Our DFT code warns that the Berry phases' mesh is coarse, but 2×2×4 k-points changed 15 polarisations by 0.3% at most.", "Another quasi-random arrangement of the dopants changed 48 uniform barriers by 11% on average, and 37 meV per formula unit at most."], "doubts": ["Some of these results are doubtful; see the notes after them."], "starting_state": {"r²SCAN+rVV10": {"a_b_c_A": [5.313, 5.087, 5.115], "angles_deg": [92.2, 92.1, 91.9], "volume_per_cation_site_A3": 34.5, "by_element": {"Sr": {"coordination": 6.3, "bond_A": 2.458, "bader_charge_e": 1.59}, "Hf": {"coordination": 6.4, "bond_A": 2.136, "bader_charge_e": 2.73}, "O": {"coordination": 3.3, "bond_A": 2.139, "bader_charge_e": -1.37}}, "mean_anion_shifts_from_fluorite_A": {"tetragonal_along_a": 0.364, "polar_along_c": 0.241, "antipolar_along_c": 0.252}, "mean_stress_in_the_plane_GPa": 8.7}, "gap_eV": {"r²SCAN+rVV10": 4.22, "HSE06": 5.34}}, "uniform_reversal": {"by the tetragonal structure": {"motion": "The threefold oxygens go back through their fluorite sites, and the same layers end polar.", "no_band_to_a_reversed_state": "In r²SCAN+rVV10 the reversed state relaxed to a structure nearer to the tetragonal phase. It ended 0.32 Å rms from the pure tetragonal phase, with 0 atoms over 0.7 Å from its sites, and 39% of the way to the polar phase."}, "with the layers changing roles": {"motion": "The spacer layers turn polar as the polar ones turn into spacers. Halfway is the Pbcn structure, or the tetragonal one where the antipolar shift vanishes.", "barrier_meV_per_formula_unit": {"r²SCAN+rVV10": 49.4, "r²SCAN": 28.9, "PBEsol": 48.3, "HSE06": 23.5}, "HSE06_along_the_band": {"about": "The r²SCAN+rVV10 top is image 8, where the start is 0. HSE06 was run on each inner image whose r²SCAN+rVV10 energy over the start is positive and exceeds 80% of HSE06's at that top, and its highest counts as its top. Its own path wasn't relaxed.", "energy_by_image_meV_per_formula_unit": {"2": 9.1, "3": 13.6, "4": 10.7, "5": 5.6, "6": 2.8, "7": 4.9, "8": 19.5, "9": 23.5, "10": 18.2}}, "polarisation_uC_per_cm2": {"r²SCAN+rVV10": 41.2, "r²SCAN": 37.6, "PBEsol": 41.6, "LDA": 44.9}, "steepest_slope_as_a_field_there_and_back_MV_per_cm": {"r²SCAN+rVV10": [10.4, 10.4], "r²SCAN": [7.6, 6.9], "PBEsol": [10.8, 10.8]}, "reversed_state's_energy_meV_per_formula_unit": {"r²SCAN+rVV10": 8.0, "r²SCAN": 7.7, "PBEsol": 7.7, "LDA": 8.8}, "no_field": "In LDA the band takes another way, or is too irregular for one.", "antipolar_shift_near_halfway_A": {"r²SCAN+rVV10": 0.34, "r²SCAN": 0.35, "PBEsol": 0.34, "LDA": 0.01}, "r²SCAN+rVV10": {"polarisation_normal_to_the_film_uC_per_cm2": 23.2, "anions'_mean_travel_against_the_cations_A": 0.467, "effective_charge_of_an_anion_over_that_travel_e": -1.93, "images": {"charge_switched_uC_per_cm2": [0.0, 6.8, 14.2, 21.5, 28.7, 34.6, 34.9, 44.9, 53.7, 61.0, 68.3, 75.6, 82.4], "energy_meV_per_formula_unit": [0.0, 6.6, 22.2, 41.6, 42.8, 44.2, 44.5, 49.4, 44.5, 31.1, 15.3, 8.0], "largest_force_left_eV_per_A": 0.07}}, "top": {"r²SCAN+rVV10": {"a_b_c_A": [5.475, 5.054, 5.166], "angles_deg": [91.9, 89.7, 90.4], "volume_per_cation_site_A3": 35.71, "by_element": {"Sr": {"coordination": 6.0, "bond_A": 2.442, "bader_charge_e": 1.6}, "Hf": {"coordination": 5.7, "bond_A": 2.092, "bader_charge_e": 2.73}, "O": {"coordination": 2.9, "bond_A": 2.096, "bader_charge_e": -1.37}}, "mean_anion_shifts_from_fluorite_A": {"tetragonal_along_a": 0.467, "polar_along_c": -0.069, "antipolar_along_c": 0.307}, "mean_stress_in_the_plane_GPa": 4.0}, "gap_eV": {"r²SCAN+rVV10": 4.34, "HSE06": 5.47}}}, "across the cation planes": {"motion": "The threefold oxygens go on through a plane of cations, by the Pbcm structure. That moves charge the opposite way to the other two routes.", "barrier_meV_per_formula_unit": {"r²SCAN+rVV10": 173.1, "PBEsol": 169.1, "LDA": 170.7, "HSE06": 196.3}, "polarisation_uC_per_cm2": {"r²SCAN+rVV10": 74.0, "PBEsol": 74.5, "LDA": 72.2}, "steepest_slope_as_a_field_there_and_back_MV_per_cm": {"r²SCAN+rVV10": [19.3, 17.5], "PBEsol": [19.4, 17.6], "LDA": [20.8, 18.9]}, "reversed_state's_energy_meV_per_formula_unit": {"r²SCAN+rVV10": -2.4, "PBEsol": -3.6, "LDA": -1.7}, "r²SCAN+rVV10": {"polarisation_normal_to_the_film_uC_per_cm2": 41.6, "anions'_mean_travel_against_the_cations_A": 0.793, "effective_charge_of_an_anion_over_that_travel_e": -2.04, "images": {"charge_switched_uC_per_cm2": [0.0, 9.0, 20.4, 34.6, 51.5, 70.7, 92.1, 111.2, 126.9, 139.0, 147.9], "energy_meV_per_formula_unit": [0.0, 12.8, 56.5, 112.4, 156.7, 172.6, 151.7, 101.2, 44.3, 6.5, -2.4], "largest_force_left_eV_per_A": 0.06}}, "top": {"r²SCAN+rVV10": {"a_b_c_A": [5.341, 5.027, 5.081], "angles_deg": [93.3, 92.2, 92.3], "volume_per_cation_site_A3": 33.99, "by_element": {"Sr": {"coordination": 6.8, "bond_A": 2.482, "bader_charge_e": 1.59}, "Hf": {"coordination": 6.1, "bond_A": 2.128, "bader_charge_e": 2.71}, "O": {"coordination": 3.1, "bond_A": 2.122, "bader_charge_e": -1.36}}, "mean_anion_shifts_from_fluorite_A": {"tetragonal_along_a": 0.344, "polar_along_c": 0.616, "antipolar_along_c": 0.613}, "mean_stress_in_the_plane_GPa": 9.6}, "gap_eV": {"r²SCAN+rVV10": 3.98, "HSE06": 5.05}}}}, "easiest_uniform_route": {"r²SCAN+rVV10": "with the layers changing roles", "PBEsol": "with the layers changing roles", "HSE06": "with the layers changing roles"}, "lowest_free_path_found": {"search": "PET-MAD relaxed 8 paths, towards 2 reversed states. The one that was kept, by its r²SCAN+rVV10 top, began as the route across the cation planes, taken by single rows of oxygen. It has 10 high summits in PET-MAD, of which r²SCAN+rVV10 refined 1.", "barrier_meV_per_formula_unit": {"r²SCAN+rVV10": 20.9, "r²SCAN": 19.0, "PBEsol": 13.3, "LDA": 16.4, "HSE06": 23.0}, "PET-MAD": {"deepest_well_on_the_way_under_both_polar_states_meV_per_formula_unit": 47}, "r²SCAN+rVV10": {"barrier_eV_per_cell": 0.67, "barrier_over_the_lowest_uniform_one": 0.42, "rows_of_oxygen_at_the_top": {"under a fifth of the way": 0, "on their way": 6, "over four fifths of the way": 2}}, "top": {"r²SCAN+rVV10": {"a_b_c_A": [5.332, 5.042, 5.125], "angles_deg": [92.6, 91.8, 92.2], "volume_per_cation_site_A3": 34.37, "by_element": {"Sr": {"coordination": 6.0, "bond_A": 2.439, "bader_charge_e": 1.6}, "Hf": {"coordination": 6.5, "bond_A": 2.133, "bader_charge_e": 2.72}, "O": {"coordination": 3.3, "bond_A": 2.134, "bader_charge_e": -1.36}}, "mean_anion_shifts_from_fluorite_A": {"tetragonal_along_a": 0.274, "polar_along_c": 0.754, "antipolar_along_c": 0.748}, "mean_stress_in_the_plane_GPa": 5.9}, "gap_eV": {"r²SCAN+rVV10": 4.54, "HSE06": 5.64}}}, "changes": {"from": "HfO2 with Sr on 3.12% of the cation sites and compensating vacancies on 1.56% of the O sites, as a (111) film at 0% biaxial strain", "the barrier to uniform reversal with the layers changing roles, in meV per formula unit": {"r²SCAN": -40.8, "HSE06": -37.9, "methods_agree_on_the_sign": "yes among these, but there is no value in LDA", "note": "The other case's record lists a doubt on this."}, "the barrier to uniform reversal across the cation planes, in meV per formula unit": {"r²SCAN+rVV10": 11.4, "PBEsol": 7.3, "LDA": 11.8, "HSE06": 8.8, "methods_agree_on_the_sign": "yes among these, but there is no value in r²SCAN"}, "the barrier on the lowest free path found, in meV per formula unit": {"r²SCAN+rVV10": -29.9, "r²SCAN": -30.7, "PBEsol": -33.4, "LDA": -34.3, "HSE06": -25.0, "methods_agree_on_the_sign": "yes"}, "the polarisation that reverses across the cation planes, in μC/cm²": {"r²SCAN+rVV10": 8.1, "PBEsol": 8.8, "LDA": 6.8, "methods_agree_on_the_sign": "yes among these, but there is no value in r²SCAN"}}, "r²SCAN+rVV10_structure_at_the_top_with_the_layers_changing_roles": {"cell_A": [[10.946, -0.24, -0.108], [0.145, 10.106, -0.108], [0.145, -0.24, 10.329]], "fractional_positions": {"Sr": "0.9982 0.9853 0.0099", "Hf": "0.0343 0.0061 0.5180; 0.9765 0.2511 0.2665; 0.9781 0.2576 0.7735; 0.0177 0.4963 0.0282; 0.0348 0.4923 0.5137; 0.9766 0.7546 0.2725; 0.0013 0.7294 0.7429; 0.2234 0.9976 0.2595; 0.2235 0.9998 0.7694; 0.2698 0.2480 0.0210; 0.2812 0.2529 0.5166; 0.2288 0.5030 0.2619; 0.2250 0.4915 0.7793; 0.2691 0.7564 0.0209; 0.2720 0.7600 0.5222; 0.5287 0.9966 0.0191; 0.5256 0.9945 0.5230; 0.4783 0.2448 0.2668; 0.4778 0.2548 0.7720; 0.5210 0.4945 0.0242; 0.5253 0.4960 0.5255; 0.4783 0.7482 0.2686; 0.4768 0.7470 0.7668; 0.7237 0.0017 0.2683; 0.7270 0.0050 0.7666; 0.7693 0.2613 0.0269; 0.7782 0.2545 0.5228; 0.7232 0.4995 0.2799; 0.7301 0.5060 0.7756; 0.7569 0.7434 0.0314; 0.7738 0.7608 0.5287", "O": "0.1717 0.1132 0.1108; 0.0734 0.1092 0.3536; 0.1861 0.1069 0.6001; 0.0788 0.1109 0.8339; 0.0870 0.3812 0.1724; 0.1753 0.3867 0.4189; 0.0893 0.3786 0.6657; 0.1549 0.3693 0.9186; 0.1749 0.6032 0.1012; 0.0746 0.6104 0.3574; 0.1623 0.6242 0.6280; 0.0710 0.5965 0.8625; 0.1029 0.8560 0.1735; 0.1724 0.8873 0.4195; 0.0957 0.8767 0.6571; 0.1623 0.8604 0.8996; 0.4231 0.1392 0.1039; 0.3273 0.1406 0.3549; 0.4312 0.1468 0.6077; 0.3280 0.1416 0.8593; 0.3403 0.3702 0.1685; 0.4223 0.3669 0.4191; 0.3395 0.3751 0.6683; 0.4059 0.3784 0.9158; 0.4161 0.6361 0.1131; 0.3220 0.6460 0.3602; 0.4180 0.6388 0.6085; 0.3269 0.6410 0.8592; 0.3473 0.8779 0.1629; 0.4193 0.8672 0.4185; 0.3486 0.8797 0.6641; 0.4202 0.8686 0.9160; 0.6684 0.1138 0.1139; 0.5715 0.1020 0.3580; 0.6778 0.1096 0.6058; 0.5746 0.1079 0.8569; 0.5904 0.3729 0.1656; 0.6676 0.3796 0.4241; 0.5876 0.3855 0.6754; 0.6591 0.3843 0.9167; 0.6644 0.6073 0.1223; 0.5698 0.6067 0.3646; 0.6742 0.6144 0.6171; 0.5829 0.6231 0.8756; 0.5940 0.8676 0.1592; 0.6697 0.8813 0.4179; 0.5968 0.8728 0.6663; 0.6899 0.8953 0.9258; 0.9083 0.1624 0.1129; 0.8243 0.1435 0.3584; 0.9277 0.1473 0.6065; 0.8281 0.1430 0.8633; 0.8406 0.3935 0.1663; 0.9158 0.3729 0.4195; 0.8360 0.3764 0.6726; 0.9037 0.3808 0.9174; 0.9192 0.6501 0.1053; 0.8191 0.6496 0.3611; 0.9214 0.6336 0.5984; 0.8336 0.6633 0.8615; 0.8391 0.8750 0.1653; 0.9188 0.8708 0.4297; 0.8509 0.8682 0.6921"}}, "notes_on_the_results": {"doubts": ["In LDA the band with the layers changing roles settled on another way than in r²SCAN+rVV10, so its top (34.6 meV per formula unit) isn't counted as this route's barrier.", "In r²SCAN, the reversed state of the route across the cation planes distorted past our own limits for counting it as that phase, or changed its variant. It ended 0.35 Å rms from the pure polar phase, with 7 atoms over 0.7 Å from its sites, and 44% of the way to the monoclinic phase.", "In PET-MAD the free path passes through a structure 47 meV per formula unit below both polar states. The barrier that is given counts from the start, and the climb out of that structure is larger."]}, "run_times": ["tighter r²SCAN+rVV10 relaxations of the phases in our DFT code, 6 runs (95 atoms): 68 to 150 s each on 8 vCPUs (AMD EPYC, Intel Xeon).", "one route's r²SCAN+rVV10 relaxations and elastic bands in our DFT code, with starts and steps from PET-MAD, 3 runs (95 atoms): 784 to 1,494 s each on 8 vCPUs (AMD EPYC, Intel Xeon).", "a search for paths with PET-MAD, and its r²SCAN+rVV10 saddles in our DFT code, 2 runs (95 atoms): 1,068 to 1,145 s each on 16 vCPUs (AMD EPYC, Intel Xeon).", "r²SCAN+rVV10 single points in our DFT code, with a search for lower electronic states and Bader charges (95 atoms): 3,323 s on 8 vCPUs (Intel Xeon).", "the phases, bands and saddle relaxed again in r²SCAN, in our DFT code, with steps from PET-MAD (95 atoms): 2,244 s on 8 vCPUs (AMD EPYC).", "tighter r²SCAN relaxations of the phases in our DFT code (95 atoms): 1,045 s on 8 vCPUs (Intel Xeon).", "r²SCAN single points in our DFT code, with a search for lower electronic states (95 atoms): 667 s on 8 vCPUs (AMD EPYC).", "the phases, bands and saddle relaxed again in PBEsol, in our DFT code, with steps from PET-MAD (95 atoms): 1,095 s on 8 vCPUs (AMD EPYC).", "tighter PBEsol relaxations of the phases in our DFT code (95 atoms): 251 s on 8 vCPUs (AMD EPYC).", "PBEsol single points in our DFT code, with a search for lower electronic states (95 atoms): 231 s on 8 vCPUs (Intel Xeon).", "the phases, bands and saddle relaxed again in LDA, in our DFT code, with steps from PET-MAD (95 atoms): 3,832 s on 8 vCPUs (Intel Xeon).", "tighter LDA relaxations of the phases in our DFT code (95 atoms): 201 s on 8 vCPUs (AMD EPYC).", "LDA single points in our DFT code, with a search for lower electronic states (95 atoms): 227 s on 8 vCPUs (AMD EPYC).", "HSE06 single points in our DFT code, with a search for lower electronic states (95 atoms): 3,002 s on 16 vCPUs (AMD EPYC).", "r²SCAN+rVV10 single points in our DFT code, with a search for lower electronic states and Berry phases (95 atoms): 1,912 s on 8 vCPUs (Intel Xeon).", "r²SCAN single points in our DFT code, with a search for lower electronic states and Berry phases (95 atoms): 1,551 s on 8 vCPUs (Intel Xeon).", "PBEsol single points in our DFT code, with a search for lower electronic states and Berry phases (95 atoms): 647 s on 8 vCPUs (Intel Xeon).", "LDA single points in our DFT code, with a search for lower electronic states and Berry phases (95 atoms): 690 s on 8 vCPUs (Intel Xeon).", "HSE06 single points in our DFT code, with a search for lower electronic states (95 atoms): 114 s on one H100."]}